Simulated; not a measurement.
{"formula": "Sc4Ru3Ge", "space_group": "R-3m", "property": "relaxed structure and formation energy", "method": {"name": "r²SCAN", "program": "dft", "known_error": "On alloys and other crystals with few anions or none in our tests, it missed measured formation enthalpies by 0.05 eV per atom and volumes by 1.5% on average. Its competing phases and elements may have used one too. Put on one zero, their energies agreed within 0.13 meV per atom in nine of ten, but about one magnetic run in fifty ended in another state."}, "notes": ["A learned potential took the relaxation's first steps, and DFT finished it. No distortion of lower symmetry was looked for, except any that an order of spins or orbitals brings, so the crystal may be unstable against one.", "The hull is built from a list of measured and predicted phases of these elements, in the same method. Most of those were relaxed by a learned potential and then loosely by DFT, which in a few left the potential's cell as it was.", "In our tests the cohesive energies of 22 transition metals missed by 0.4 eV per atom on average, and a compound carries its elements' errors in proportion.", "The states at the Fermi level are averaged over about 0.1 eV.", "A label such as Sc1 counts that element's sites, in the structure's order.", "The formation energy is relative to hcp Sc (ferromagnetic in r²SCAN, unlike the real metal; the moments lower it by about 40 meV per atom), hcp Ru and diamond Ge.", "Our list of phases has no other structure of this formula, so none was compared."], "values": {"formation_energy_eV_per_atom": -0.677, "energy_above_hull_meV_per_atom": 16, "cohesive_energy_eV_per_atom": 5.54, "band_gap_eV": 0.0, "states_at_fermi_level_per_eV_per_atom": 0.44, "unenhanced_sommerfeld_coefficient_mJ_per_K2_per_mol_of_atoms": 1.03, "density_g_per_cm3": 6.89, "volume_Å3_per_atom": 16.74, "magnetic_order": "none", "dimensions_of_bonding": 3, "is_polar": false, "nearest_neighbours_Å": {"Sc–Ru": 2.71, "Sc–Ge": 2.82}, "neighbours": {"Sc1": "5 Ru (1 at 2.71, 3 at 2.74 and 1 at 2.88 Å), 3 Ge at 2.82 Å and 6 Sc (3 at 3.20 and 3 at 3.34 Å)", "Sc2": "7 Ru (3 at 2.76, 1 at 2.78 and 3 at 2.82 Å), 1 Ge at 2.87 Å and 6 Sc (3 at 3.15 and 3 at 3.20 Å)", "Ru1": "8 Sc (2 at 2.71 and 6 at 2.76 Å) and 6 Ru at 3.24 Å", "Ru2": "8 Sc at 2.74 to 2.88 Å, 3 Ge at 3.21 Å and 3 Ru at 3.24 Å", "Ge": "8 Sc (6 at 2.82 and 2 at 2.87 Å) and 6 Ru at 3.21 Å"}, "lowest_mixture_of_other_formulas": [{"formula": "Sc6Ru5Ge", "space_group": "Immm", "share_of_atoms": 0.848, "formation_energy_eV_per_atom": -0.658, "structure_is_from": "Alexandria"}, {"formula": "Sc5Ge3", "space_group": "P6_3/mcm", "share_of_atoms": 0.087, "formation_energy_eV_per_atom": -0.919, "structure_is_from": "the Materials Project"}, {"formula": "ScRuGe", "space_group": "P-62m", "share_of_atoms": 0.065, "formation_energy_eV_per_atom": -0.849, "structure_is_from": "the Materials Project"}], "energy_above_that_mixture_meV_per_atom": 16}, "structure": {"cell": {"a": 4.543, "c": 22.475}, "sites": [["Sc", "6c", 0, 0, 0.1206], ["Sc", "6c", 0, 0, 0.3721], ["Ru", "3a", 0, 0, 0], ["Ru", "6c", 0, 0, 0.2486], ["Ge", "3b", 0, 0, 0.5]], "relaxed_in": "r²SCAN", "before_relaxation": {"source": "a calculated one from the Alexandria database", "space_group": "R-3m", "cell": {"a": 4.568, "c": 22.58}, "sites": [["Sc", "6c", 0, 0, 0.1206], ["Sc", "6c", 0, 0, 0.3722], ["Ru", "3a", 0, 0, 0], ["Ru", "6c", 0, 0, 0.2486], ["Ge", "3b", 0, 0, 0.5]]}}, "notes_on_the_results": {"notes": ["The relaxed crystal is itself among the listed phases, one from Alexandria.", "No lower state came from starting with parallel or opposed spins."]}, "run_times": {"relaxation_and_ground_state": ["The learned potential PET-MAD, first guess at the structure, which DFT may not use (8 atoms): 12 s on 4 vCPUs (AMD EPYC).", "r²SCAN single point, 10 runs: from 9 s (8 atoms, 256 k-points, light settings) to 25 s (16 atoms, 128 k-points, spin-polarised, light settings) on 4 vCPUs (AMD EPYC), summing to 2.7 min.", "r²SCAN single point, 2 runs (16 atoms, 128 k-points, spin-polarised, light settings): 13 to 17 s each on 16 vCPUs (AMD EPYC).", "r²SCAN relaxation (8 atoms, 256 k-points, 5 steps): 15 s on 4 vCPUs (AMD EPYC).", "r²SCAN single point with band energies (8 atoms, 392 k-points, bands at 180 k-points): 11 s on 16 vCPUs (AMD EPYC).", "Together these used 24 vCPU-minutes."]}}